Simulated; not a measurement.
{"formula": "Ti2AlC", "space_group": "P6_3/mmc", "property": "core-level shift in X-ray photoemission", "of": {"line": "C 1s", "reference": "graphite, in space group 194"}, "method": {"name": "r²SCAN without spin–orbit coupling, with a core electron lifted to the Fermi level on one atom in a supercell of 72 atoms, and the valence electrons relaxed (ΔSCF). Our own script subtracts the reference crystal's result", "program": "VASP 6.6.1", "known_error": "In our tests on 43 lines of metals it missed the measured shifts by 0.3 eV on average, and Pd's and Pt's in intermetallics were about 0.6 too high."}, "notes": ["A positive shift is a higher binding energy than the reference's. The initial-state part is from the level's depth in the ground state, and the screening part is positive where the hole is screened less well than in the reference. Satellites, vibrations and surfaces are left out.", "The level's depth is from the crystal's own cell, and the screening part from two runs of the supercell with the same settings, with the hole and without. There the hole's atom is a species of its own, and the others may have softer PAW files.", "The reference was calculated at its measured structure."], "structure": {"cell": {"a": 3.055, "c": 13.717}, "sites": [["Ti", "4f", "1/3", "2/3", 0.5834], ["Al", "2c", "1/3", "2/3", 0.25], ["C", "2a", 0, 0, 0]], "relaxed_in": "r²SCAN", "starting_structure": "a calculated one from the Materials Project"}, "values": {"binding_energy_from_the_fermi_level_eV": 281.6, "binding_energy_shift_eV": -2.8, "initial_state_part_eV": -1.66, "screening_part_eV": -1.14, "counted_from": "the Fermi level", "reference_counted_from": "the Fermi level"}, "ground_state": {"method": "r²SCAN", "program": "our DFT code", "energy_above_hull_meV_per_atom": 0, "magnetic_order": "none"}, "run_times": {"this_property": ["VASP, r²SCAN ground state with its core levels, 2 runs: 23 s (4 atoms, 7,290 k-points) and 61 s (8 atoms, 1,024 k-points) on 16 vCPUs (AMD EPYC).", "VASP, r²SCAN ΔSCF core-level binding energy from a ground state and a core-hole run, 2 runs (48 k-points): 6.3 min (96 atoms) and 11 min (72 atoms) on 16 vCPUs (AMD EPYC).", "Together these used 4.9 vCPU-hours.", "Its runs, timed or not, include those on its reference."]}}